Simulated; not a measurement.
{"formula": "FeIn2TiO6", "space_group": "P1", "property": "refractive index and optical absorption", "method": {"name": "r²SCAN+U by independent particles, moved to HSE06's gap, without excitons, local fields, phonons or spin–orbit coupling", "program": "dft", "known_error": "We have no test on magnets, and in our tests on 54 other crystals with direct gaps over 1.2 eV, it missed the refractive index measured below the gap by 3% on average."}, "notes": ["In a magnet one shift for all transitions is crude, and those within an ion's own shell, which colour many such crystals, are missing.", "Spin–orbit coupling, which is left out, may change the gap and this spectrum.", "The onsets share the error of HSE06's gap. In our tests on 44 magnetic insulators of 3d metals, HSE06 missed the measured gap, mostly an edge of absorption, by 0.7 eV on average, and was usually too wide.", "The remaining notes are on the crystal's structure and ground state.", "In our tests on oxides, the gap in r²SCAN with a U missed measured ones by 0.5 eV on average, and was about as often too wide as too narrow.", "r²SCAN+U can choose the wrong magnetic order, or give one to a crystal that really has none."], "caution": "Some of these results are doubtful; see the notes after them.", "values": {"refractive_index_at_long_wavelengths": 2.19, "electronic_permittivity": 4.79, "refractive_index_at_589_nm": 2.31, "refractive_index_at_589_nm_by_polarisation": {"at 39° from c": 2.24, "at 34° from a": 2.34, "at 52° from c": 2.35}, "birefringence_at_long_wavelengths": 0.081, "birefringence_at_589_nm": 0.109, "abbe_number": null, "onset_of_direct_absorption_at_1_per_μm_eV": 2.34, "onset_above_band_gap_eV": 0.46, "onset_of_direct_absorption_at_10_per_μm_eV": 3.66, "direct_absorption_at_589_nm_per_μm": 0.099, "efficiency_of_an_ideal_solar_cell_0.5_μm_thick_by_direct_absorption_percent": 11.2}, "structure": {"cell": {"a": 5.312, "b": 5.335, "c": 5.616, "alpha": 91.2, "beta": 117.44, "gamma": 119.47}, "sites": [["Fe", "1a", 0, 0, 0], ["In", "1a", 0.4329, 0.714, 0.1531], ["In", "1a", 0.4328, 0.214, 0.6541], ["Ti", "1a", 0.0067, 0.5009, 0.5163], ["O", "1a", 0.1839, 0.7734, 0.3347], ["O", "1a", 0.1925, 0.8881, 0.8177], ["O", "1a", 0.4959, 0.6149, 0.8104], ["O", "1a", 0.5534, 0.4082, 0.332], ["O", "1a", 0.9224, 0.1402, 0.3225], ["O", "1a", 0.9236, 0.31, 0.8089]], "relaxed_in": "r²SCAN+U (U = 2.5 eV on Fe and 1.4 eV on Ti)", "starting_structure": "a calculated one from the Alexandria database"}, "ground_state": {"method": "r²SCAN+U", "program": "dft", "energy_above_hull_meV_per_atom": 52, "magnetic_order": "antiferromagnetic"}, "notes_on_the_results": {"notes": ["Every transition is moved up by 0.47 eV, which makes the least direct gap 1.88 eV, as in HSE06. That is also its band gap, to within 0.02 eV.", "The transition across r²SCAN+U's least direct gap is weak: its Kane energy 2|p|²/m is 0.03 eV, as a mean over polarisations. The first transition at that point whose mean Kane energy is 1 eV or more lies 2.07 eV higher.", "Direct absorption that is under 1 per μm, but can still matter in a thick piece, begins at the least direct gap of 1.88 eV.", "Some polarisation reaches 1 per μm at 2.30 eV, but from 2.93 to 3.09 eV none does, and only at 3.52 eV do they all. The first polarisation lies at 45° from b and the last nearly perpendicular to the ab plane, 54° apart. In between, the strongest absorption falls back to 0.28 per μm, at 2.99 eV.", "Up to 9 eV, the mean ε₂, smoothed by 0.1 eV, has peaks of 0.46 at 2.7 eV, 2.5 at 4.0 eV, 5.0 at 5.2 eV and 5.3 at 7.5 eV.", "Light of 589 nm lies above the direct gap, so the index there is the real part of a complex one, which we haven't tested and which can change fast with the wavelength. The mean index rises by 0.0645 from 656 to 486 nm, for an Abbe number of 20.3, which doesn't count, since the crystal absorbs at or near those wavelengths.", "Sunlight (AM1.5G) offers 17.6 mA/cm² above the band gap of 1.87 eV, of which a film 500 nm thick on a mirror, with no reflection at its front, absorbs 7.8. With only the radiative loss of a perfect absorber with that gap, a film's efficiency would be 11.2%.", "A weaker band lies below the main absorption, and the onset at 1 per μm may be either's."]}, "run_times": {"this_property": ["HSE06 single point with band energies, 2 runs (20 atoms, 32 k-points, bands at 2 k-points, spin-polarised): 61 to 72 s each on 16 vCPUs (AMD EPYC).", "PBEsol+U single point, 2 runs (20 atoms, 12 k-points, spin-polarised): 14 to 15 s each on 4 vCPUs (AMD EPYC).", "PBEsol+U search for the lowest filling of the orbitals (20 atoms, 12 k-points, spin-polarised, light settings): 79 s on 4 vCPUs (AMD EPYC).", "r²SCAN+U single point with independent-particle optics (20 atoms, 196 k-points, 164 bands, k·p interpolation between the k-points, spin-polarised): 2.7 min on 16 vCPUs (AMD EPYC).", "r²SCAN+U single point with independent-particle optics (20 atoms, 196 k-points, 1 k-point for the optics, 46 empty bands, spin-polarised): 3.7 min on 16 vCPUs (AMD EPYC).", "Together these used 2.4 vCPU-hours."]}}